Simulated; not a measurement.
{"formula": "Ti2Pt2GaSb", "space_group": "I-42d", "property": "Bader charges", "method": {"name": "r²SCAN, with Bader's analysis of the density", "program": "our DFT code", "known_error": "In our tests on over 100 crystals, our DFT code's and VASP's mean charges of an element differed by 0.01 e in the median, and by about 0.3 e at most, in perchlorates, where our DFT code's match a calculation with all the electrons."}, "notes": ["A Bader charge is not an oxidation state: in a salt it's usually smaller, and in an alloy it also counts how the atoms share the space.", "Our own script averages the atoms' charges, and gives any maximum of the density on a bond between two like atoms of a non-metal or metalloid to those atoms.", "The values leave out spin–orbit coupling.", "The remaining notes are on the crystal's structure and ground state.", "In an intermetallic compound, boride, carbide or silicide of a transition metal, the gap in r²SCAN can be too wide as well as too narrow.", "With spin–orbit coupling a gap in r²SCAN is usually too narrow, so it needn't be nearer the real one than the gap without."], "structure": {"cell": {"a": 6.087, "c": 12.15}, "sites": [["Ti", "8c", 0, 0, 0.2438], ["Pt", "8d", 0.2412, 0.25, 0.125], ["Ga", "4a", 0, 0, 0], ["Sb", "4b", 0, 0, 0.5]], "relaxed_in": "r²SCAN", "starting_structure": "a calculated one from the Open Quantum Materials Database"}, "values": {"mean_charges_e": {"Ti": 1.56, "Pt": -1.78, "Ga": 0.35, "Sb": 0.1}, "mean_basin_volumes_Å3": {"Ti": 10.8, "Pt": 25.9, "Ga": 16.0, "Sb": 23.2}}, "ground_state": {"method": "r²SCAN", "program": "our DFT code", "energy_above_hull_meV_per_atom": 0, "magnetic_order": "none"}, "run_times": {"this_property": ["Our DFT code, r²SCAN single point with Bader charges (12 atoms, 200 k-points): 37 s on 4 vCPUs (AMD EPYC)."]}}